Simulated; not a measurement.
{"formula": "Sc4ZrPd", "space_group": "P4/mmm", "property": "altermagnetism and spin splitting", "method": {"name": "r²SCAN", "program": "dft", "known_error": "Its classing of a given order agreed with a second analysis for all 137 antiferromagnets in our tests, so it is as sure as the calculated order and structure."}, "notes": ["The remaining notes are on the crystal's structure and ground state.", "r²SCAN can give a metal moments that are too large, or that the real one lacks, and can choose the wrong order."], "caution": "The crystal's structure or ground state is in some doubt; see the notes after the results.", "structure": {"cell": {"a": 3.341, "c": 11.91}, "sites": [["Sc", "2g", 0, 0, 0.3669], ["Sc", "2h", 0.5, 0.5, 0.1793], ["Zr", "1a", 0, 0, 0], ["Pd", "1d", 0.5, 0.5, 0.5]], "relaxed_in": "r²SCAN", "starting_structure": "a calculated one from the Alexandria database"}, "values": {"is_altermagnet": false, "largest_spin_moment_within_a_sphere_μB": 0.33}, "ground_state": {"method": "r²SCAN", "program": "dft", "energy_above_hull_meV_per_atom": 78, "magnetic_order": "antiferromagnetic", "kind_of_order_is_decided_in_this_method": false}, "notes_on_the_results": {"notes": ["In the calculated order, spins are opposed in all of the Sc1–Sc1 pairs at 3.17 Å and in none of the Sc1–Sc2 pairs at 3.25 Å. An element's sites are numbered as they come in the structure. The real crystal's pattern can be another.", "It isn't an altermagnet, since an inversion takes one spin's atoms to the other's, which makes the two spins' bands the same at every k-point. None of the orders that were searched is one.", "The remaining notes are on the crystal's structure and ground state.", "The magnetic order is undecided, since the lowest states are too close to rank with confidence."]}}